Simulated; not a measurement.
{"property": "capture of carriers at a defect's level", "host": "zinc-blende CdTe", "formula": "CdTe", "space_group": "F-43m", "defect": "Zr on a site of Cd", "symbol": "Zr_Cd", "level": "(+2/+1)", "series": ["Capture at the levels of Zr_Cd in zinc-blende CdTe", "Capture at the (+2/+1) level of Zr_Cd in zinc-blende CdTe, alone and with a neighbouring defect", "Capture at the (+2/+1) level of defects on a site of Cd in zinc-blende CdTe", "Capture at the (+2/+1) level of Zr on a cation's site, in several hosts"], "method": "Every value is calculated by DFT, and not measured, in our plane-wave PAW DFT code. Each is under its method's name: the screened hybrid HSE06; DD-r²SCAN, which is r²SCAN with a share of 1/ε∞ = 0.133 of unscreened exact exchange; the middle-range hybrid HISS; or plain r²SCAN, whose gap is too narrow. The cell has 216 sites, on r²SCAN's lattice, with one mean-value k-point and smooth cutoffs centred on 330 eV (HSE06 and HISS) and 540 eV (DD-r²SCAN and r²SCAN). The defect's runs and the band edges take large frozen cores for Cd and Te. Each charge's start came from a search of many sites, shapes and spins in r²SCAN and HSE06. HSE06 relaxed those starts. To find two states that a downhill path joins, one charge's structure is then given the other charge and relaxed. Each method relaxed both states at those spins, and followed each along the line through the minima, with closed shells kept unpolarised. Lower electronic states were searched for at both minima's structures, and not at the other points. The points take a looser SCF tolerance than the default, which moved a test's energy by under 0.2 meV. Where the carrier leaves its orbital on the defect, the difference of the two curves is extended as a straight line. Levels have Kumagai and Oba's correction (Phys. Rev. B 89, 195205), and count from that method's own band edges. The ions beyond the cell are added, as a second vibration that a point charge displaces, to the relaxation energies, Huang–Rhys factors, light, barriers and cross-sections. Cross-sections follow Alkauskas, Yan and Van de Walle (Phys. Rev. B 90, 075202), on each method's anharmonic curves. All take HSE06's electron–phonon coupling with the bands within 26 meV of the edge, uncorrected for the cell's charge, and a point charge's Sommerfeld factor at HSE06's harmonic mean mass. That analysis is by our own code. There is no spin–orbit coupling, dispersion term, vibrational entropy or narrowing of the gap by vibrations.", "lab_check": {"result": "This kind missed most of the marks that were set before it was compared with measurements. Only its levels passed. The figures are HSE06's, mostly for Si, Ge and GaN, and no gate oxide or silicon nitride was checked.", "levels": "Passed in HSE06 and DD-r²SCAN, and missed in the other two. 55 of 57 were found, and missed by 0.13 eV on average (10% of the gap), and by up to 0.67. DD-r²SCAN's missed by 0.13, HISS's by 0.18 and r²SCAN's by 0.28. Differences within a host missed by 0.14 eV, which is 90% of their mean size, though those over 0.2 eV had the right sign in 93% of pairs. The only three in oxides (Ga₂O₃ and ZnO) were all about 0.4 eV too shallow (34 to 71% of their depth). HSE06's gaps of GaN and AlN are 8% too narrow, and the other hybrids' 5 to 16% too wide. Oxides' gaps may be further off.", "relaxation_energies": "Missed. 20 were too large by 0.17 eV on average (53% of the measured mean), as an offset and not a factor, and the other hybrids' were larger still. In GaN about 0.07 eV of that comes from how the measured ones are defined. Changes within a host were good to 28%, and those over 0.1 eV had the right sign in 96% of pairs. Ten phonon energies were 37% too low, largely as they leave out the ions beyond the cell.", "light": "Missed. All 16 energies were too low, by 0.45 eV on average (17%; DD-r²SCAN's missed by 12% and HISS's by 11%) and by up to 1.3 in ZnO, though changes over 0.2 eV within a host all had the right sign. Ten widths in GaN were within 11% on average, but their order was unreliable.", "cross_sections": "Missed badly. 30 of 44 got a value. The 16 that release under three times their relaxation energy were off by a median factor of 10, and by up to 10⁵. The other 14 were off by a median factor of about 6,000, and by up to 10¹⁰ or more, nearly all too low, as were all 7 at attractive centres.", "barriers": "Missed. The cross-sections' own had a value for only 11, which missed by 0.02 eV on average, or as much as their size. Of the 16 classical barriers on the curves, 8 were under 0.1 eV, and the rest were 0.12 to 2.3 eV. So a high barrier or a small cross-section here doesn't show that the real capture is slow."}, "known_error": "A random sample, of 69 levels of 25 defects, was repeated in HSE06 in a cell about twice as large, at one k-point. In gaps over 2 eV the levels moved by 0.3% of the gap on average, the relaxation energies by 1.5% of their mean and the barriers by 5% of theirs. In narrower gaps those were 1.3%, 7% and 27%, the last mostly in a few cases. Cross-sections typically moved under twofold, but at worst by over 10⁵ (in Ge). By the later, fuller set of those repeats, about one in nine distances between the minima, and one in seven Huang–Rhys factors, moved by 10% or more. Searching 26 crossings in all coordinates changed their barriers by about 20% of their mean, and lowered 5 by over 0.1 eV. In a small cell, VASP's HSE06 repeated 172 sums of the two relaxation energies to 0.3% of their mean in the wider gaps, and to 0.5% in the narrower. In one more it ended in another electronic state, and was 55% higher. A barrier that rests on an extended curve is rough. Searching 47 defects again, with three times the random moves, found a state that was over 0.1 eV lower at 5 of their 154 stable charges (3%), all in oxides.", "definitions": "Q is the mass-weighted distance along the straight line from the higher charge's minimum (x = 0) to the lower's (x = 1). A charge's relaxation energy is its energy at the other's structure above its own minimum. Its phonon energy is from the cell's curvature along Q about that minimum, and its Huang–Rhys factor counts the phonons in its relaxation. A barrier on the curves is the least classical energy at which the two states meet, with the carrier at its band's edge. Tunnelling or a crossing off the line can make a real activation energy far lower, and a repulsive centre's field adds to it. Marcus's is (released − λ)²/4λ, for the mean relaxation energy λ, where the two are within twofold. A capture is inverted if it releases more than the final charge's relaxation energy. Light's energies are vertical ones, between the level and that band's edge. They're given where they lie in the gap and both charges keep the carrier on the defect, and don't show that it glows. A width is at half height, for a Gaussian. It takes one vibration along the line for all those in the cell, and so is narrower than they would give wherever soft and stiff ones both take part. A cross-section is for direct capture by many phonons alone, into one final structure, and is the coefficient over √(3kT/m), with the density-of-states mass. It leaves out capture through excited or hydrogen-like states, other vibrations, Auger capture and light, so a real one can be far larger. The carrier is taken to be in its band, though many oxides trap holes by themselves. A host's atom between the sites, with an empty site beside it, has sometimes just swung aside by about 1 Å, with its bonds whole. A small v is a vacancy.", "band_gap_eV": {"HSE06": 1.51, "DD-r²SCAN": 1.8, "HISS": 1.85, "r²SCAN": 1.17}, "level_above_valence_band_eV": {"HSE06": 0.85, "DD-r²SCAN": 0.95, "HISS": 0.83, "r²SCAN": 0.72}, "distance_between_the_minima_u½Å": {"HSE06": 3.03, "DD-r²SCAN": 3.05, "HISS": 3.23, "r²SCAN": 2.85}, "longest_move_of_an_atom_Å": {"HSE06": 0.07, "DD-r²SCAN": 0.07, "HISS": 0.08, "r²SCAN": 0.06}, "part_of_each_relaxation_energy_from_ions_beyond_the_cell_eV": 0.04, "states": [{"charge": 2, "net_spin_μB": 0, "structure_in_HSE06": "One Zr lies on a 4-fold site of Cd, with 4 Te at 2.77 Å.", "relaxation_energy_eV": {"HSE06": 0.25, "DD-r²SCAN": 0.25, "HISS": 0.29, "r²SCAN": 0.21}, "phonon_energy_meV": {"HSE06": 14, "DD-r²SCAN": 14, "HISS": 14, "r²SCAN": 13}, "Huang_Rhys_factor": {"HSE06": 17.0, "DD-r²SCAN": 18.0, "HISS": 20.0, "r²SCAN": 15.0}}, {"charge": 1, "net_spin_μB": 1, "structure_in_HSE06": "One Zr lies on a 4-fold site of Cd, with 4 Te at 2.83 Å.", "relaxation_energy_eV": {"HSE06": 0.25, "DD-r²SCAN": 0.26, "HISS": 0.3, "r²SCAN": 0.22}, "phonon_energy_meV": {"HSE06": 14, "DD-r²SCAN": 14, "HISS": 15, "r²SCAN": 14}, "Huang_Rhys_factor": {"HSE06": 17.0, "DD-r²SCAN": 17.0, "HISS": 20.0, "r²SCAN": 15.0}}], "electron_capture": {"reaction": "Zr_Cd(+2) + e⁻ → Zr_Cd(+1)", "centre": "attractive", "energy_released_eV": {"HSE06": 0.66, "DD-r²SCAN": 0.85, "HISS": 1.02, "r²SCAN": 0.45}, "barrier_rests_on_an_extended_curve_in": "DD-r²SCAN", "barrier_on_the_curves_eV": {"HSE06": 0.17, "DD-r²SCAN": 0.34, "HISS": 0.45, "r²SCAN": 0.07}, "Marcus's_barrier_eV": {"HSE06": 0.17, "DD-r²SCAN": 0.35, "HISS": 0.44, "r²SCAN": 0.07}, "emitted_light_eV": {"HSE06": 0.41, "DD-r²SCAN": 0.59, "HISS": 0.72, "r²SCAN": 0.24}, "its_width_at_0_K_eV": {"HSE06": 0.14, "DD-r²SCAN": 0.15, "HISS": 0.16, "r²SCAN": 0.13}, "absorbed_light_that_frees_the_carrier_eV": {"HSE06": 0.91, "DD-r²SCAN": 1.1, "HISS": 1.31, "r²SCAN": 0.66}, "doubts_on_the_cross_section": "The coupling along the line is very weak, as it is where symmetry forbids it, so other vibrations, or a band just past the edge, may carry the capture. An attractive centre often captures much faster through its hydrogen-like states.", "direct_multiphonon_cross_section_at_300_K_cm²": {"HSE06": 4.5e-23, "DD-r²SCAN": "under 1e-24", "HISS": "under 1e-24", "r²SCAN": 1.2e-21}, "in_HSE06": {"coupling_eV_per_u½Å": 0.0, "coupling_taken_at": "Zr_Cd(+1)", "Sommerfeld_factor_at_300_K": 9.5, "coefficient_at_300_K_cm³_per_s": 1.7e-15, "cross_section_cm²": {"150 K": 1.8e-24, "450 K": 1.6e-22}, "its_activation_energy_near_300_K_eV": 0.1}}, "hole_capture": {"reaction": "Zr_Cd(+1) + h⁺ → Zr_Cd(+2)", "centre": "repulsive", "energy_released_eV": {"HSE06": 0.85, "DD-r²SCAN": 0.95, "HISS": 0.83, "r²SCAN": 0.72}, "barrier_on_the_curves_eV": {"HSE06": 0.41, "DD-r²SCAN": 0.55, "HISS": 0.28, "r²SCAN": 0.34}, "Marcus's_barrier_eV": {"HSE06": 0.36, "DD-r²SCAN": 0.48, "HISS": 0.24, "r²SCAN": 0.3}, "emitted_light_eV": {"HSE06": 0.6, "DD-r²SCAN": 0.7, "HISS": 0.54, "r²SCAN": 0.51}, "its_width_at_0_K_eV": {"HSE06": 0.14, "DD-r²SCAN": 0.14, "HISS": 0.15, "r²SCAN": 0.13}, "absorbed_light_that_frees_the_carrier_eV": {"HSE06": 1.1, "DD-r²SCAN": 1.21, "HISS": 1.13, "r²SCAN": 0.93}, "doubts_on_the_cross_section": "In HSE06 the capture releases over three times its relaxation energy, where one vibration gives far too little, and other routes usually take over. The coupling along the line is very weak, as it is where symmetry forbids it, so other vibrations, or a band just past the edge, may carry the capture. The coupling is that of one of several orbitals of nearly the same energy, so the carrier's own may differ.", "direct_multiphonon_cross_section_at_300_K_cm²": {"HSE06": "under 1e-24", "DD-r²SCAN": "under 1e-24", "HISS": "under 1e-24", "r²SCAN": "under 1e-24"}, "in_HSE06": {"coupling_eV_per_u½Å": 0.0, "coupling_taken_at": "Zr_Cd(+2)", "Sommerfeld_factor_at_300_K": 0.038}}, "agreement_between_methods": {"the_level_lies": {"in the gap's upper half": "HSE06, DD-r²SCAN and r²SCAN", "in the gap's lower half": "HISS"}, "the_lower_barrier_on_the_curves_is": {"the electron's": "HSE06, DD-r²SCAN and r²SCAN", "the hole's": "HISS"}, "the_electron's_capture_is": {"inverted": "HSE06, DD-r²SCAN, HISS and r²SCAN"}, "the_hole's_capture_is": {"inverted": "HSE06, DD-r²SCAN, HISS and r²SCAN"}, "range_of_λ_among_the_hybrids_as_percent_of_its_mean": 17}, "atoms_in_HSE06": {"orbital_that_takes_the_carrier": "By Löwdin's projections at x = 0.5 and one k-point, which can make like atoms differ, it has 75% on Zr1 (mostly d), and 1% on the half of the atoms that is furthest from the defect.", "bonds_and_near_distances_that_change_most_Å_from_+2_to_+1": ["Cd6–Te1 2.983 → 2.894", "Cd5–Te1 2.983 → 2.894", "Cd4–Te2 2.981 → 2.894", "Cd2–Te3 2.981 → 2.893", "Cd1–Te3 2.981 → 2.893", "Cd3–Te4 2.981 → 2.894"], "columns": "atom | place at x = 0, in Å from the defect's middle | move to x = 1, in Å | moments at x = 0 and 1, in μB | Bader charges likewise", "nearest_atoms": ["Zr1 | 0.00 0.00 0.00 | 0.00 0.00 0.00 | 0.00 0.80 | 1.81 1.60", "Te1 | -1.60 1.60 -1.60 | -0.03 0.06 -0.03 | 0.00 0.02 | -0.81 -0.81", "Te2 | -1.60 -1.60 1.60 | -0.02 -0.06 0.03 | 0.00 0.02 | -0.81 -0.80", "Te3 | 1.60 1.60 1.60 | 0.03 0.06 0.03 | 0.00 0.02 | -0.81 -0.80", "Te4 | 1.60 -1.60 -1.60 | 0.03 -0.06 -0.02 | 0.00 0.02 | -0.81 -0.80", "Cd1 | -0.08 3.35 3.34 | 0.04 -0.02 -0.03 | 0.00 0.01 | 0.63 0.62", "Cd2 | 3.34 3.35 -0.08 | -0.03 -0.02 0.04 | 0.00 0.01 | 0.63 0.62", "Cd3 | -0.08 -3.34 -3.35 | 0.04 0.02 0.03 | 0.00 0.01 | 0.63 0.62", "Cd4 | -3.35 -3.34 -0.08 | 0.03 0.02 0.04 | 0.00 0.01 | 0.63 0.62", "Cd5 | 0.07 3.34 -3.35 | -0.04 -0.02 0.03 | 0.00 0.01 | 0.63 0.62", "Cd6 | -3.35 3.35 0.07 | 0.03 -0.02 -0.04 | 0.00 0.01 | 0.63 0.62"]}, "curves_in_HSE06": {"columns": "x | Q in u½Å | the cell's energy in eV above its own minimum, of Zr_Cd(+2) | of Zr_Cd(+1). Brackets mark a point that the curve leaves out, as one charge's electrons are changing their state there or before it, and a dash one that wasn't obtained.", "points": ["-3.61 | -10.94 | 2.606 | –", "-2.65 | -8.03 | 1.402 | (2.217)", "-1.73 | -5.24 | 0.598 | 1.500", "-0.83 | -2.51 | 0.138 | 0.690", "0.00 | 0.00 | 0.000 | 0.212", "0.25 | 0.76 | 0.013 | 0.120", "0.50 | 1.52 | 0.051 | 0.054", "0.75 | 2.27 | 0.115 | 0.014", "1.00 | 3.03 | 0.206 | 0.000", "1.80 | 5.47 | 0.683 | 0.147", "2.61 | 7.93 | 1.470 | 0.614", "3.40 | 10.33 | 2.562 | 1.417", "4.20 | 12.75 | 4.027 | 2.621"]}, "host_crystal": {"primitive_cell_Å": ["3.2787 -3.2787 0.0000", "-3.2787 0.0000 -3.2787", "3.2787 3.2787 0.0000"], "supercell_matrix": [[-3, -6, -3], [-3, 0, 3], [-3, 0, -3]], "nearest_image_Å": 19.7, "means_over_directions_in_r²SCAN": {"optical_permittivity": 7.52, "static_permittivity": 10.7, "mean_longitudinal_optical_phonon_meV": 20}, "masses_of_one_band_and_valley_in_HSE06": {"electron": {"density_of_states": 0.097, "harmonic_mean": 0.097}, "hole": {"density_of_states": 0.79, "harmonic_mean": 0.22}}}, "run_times": ["HSE06 relaxation and search for lower electronic states in our DFT code, 3 runs (216 atoms): 43 to 143 s each on one H100.", "HSE06 in our DFT code: both charges' relaxations, the points of both curves, and the searches for lower electronic states (216 atoms): 655 s on one H100.", "HSE06 relaxation of the perfect supercell, and band edges in the primitive cell, in our DFT code (216 atoms): 21 s on one H100.", "HSE06 electron–phonon couplings with the band edges in our DFT code (216 atoms): 355 s on one H100.", "DD-r²SCAN in our DFT code: both charges' relaxations, the points of both curves, and the searches for lower electronic states (216 atoms): 1,537 s on one H100.", "DD-r²SCAN relaxation of the perfect supercell, and band edges in the primitive cell, in our DFT code (216 atoms): 25 s on one H100.", "HISS in our DFT code: both charges' relaxations, the points of both curves, and the searches for lower electronic states (216 atoms): 689 s on one H100.", "HISS relaxation of the perfect supercell, and band edges in the primitive cell, in our DFT code (216 atoms): 27 s on one H100.", "r²SCAN in our DFT code: both charges' relaxations, the points of both curves, and the searches for lower electronic states (216 atoms): 9,234 s on 32 vCPUs (AMD EPYC 9755).", "r²SCAN relaxation of the perfect supercell, and band edges in the primitive cell, in our DFT code (216 atoms): 107 s on 32 vCPUs (Intel Xeon)."]}